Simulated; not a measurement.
{"formula": "Sc2Zr3Si4", "space_group": "P2_1/c", "property": "electric field gradients and quadrupole couplings", "method": {"name": "r²SCAN", "program": "dft", "known_error": "In our tests on 74 crystals, 83 quadrupole couplings of various elements lay typically 10% from the measured ones, and within 25% four times in five, though small ones can be far off."}, "notes": ["The gradients are for atoms at rest. Vzz is the tensor's principal value of largest size. A coupling is the size of eQVzz/h, for the isotope's tabulated quadrupole moment Q (Stone, IAEA, INDC(NDS)-0833, 2021). A site's number counts its element's sites in the structure's order."], "caution": "Some of these results are doubtful; see the notes after them.", "values": {"sites": {"Sc": {"Vzz_1e21_V_per_m2": 1.61, "asymmetry": 0.93, "Vzz_axis": "at 89° to its shortest bond (to Si)", "isotope": "45Sc", "quadrupole_coupling_size_MHz": 8.59, "highest_NQR_line_MHz": 1.67}, "Zr1": {"Vzz_1e21_V_per_m2": 4.38, "asymmetry": 0.22, "isotope": "91Zr", "quadrupole_coupling_size_MHz": 18.6, "highest_NQR_line_MHz": 5.53}, "Zr2": {"Vzz_1e21_V_per_m2": 3.71, "asymmetry": 0.94, "isotope": "91Zr", "quadrupole_coupling_size_MHz": 15.8, "highest_NQR_line_MHz": 4.22}, "Si1": {"Vzz_1e21_V_per_m2": 2.83, "asymmetry": 0.85}, "Si2": {"Vzz_1e21_V_per_m2": -3.58, "asymmetry": 0.48}}}, "structure": {"cell": {"a": 7.159, "b": 7.183, "c": 6.958, "beta": 107.52}, "sites": [["Sc", "4e", 0.3043, 0.1764, 0.4209], ["Zr", "2a", 0, 0, 0], ["Zr", "4e", 0.2508, 0.6831, 0.2512], ["Si", "4e", 0.0137, 0.1228, 0.6262], ["Si", "4e", 0.4183, 0.5247, 0.6306]], "relaxed_in": "r²SCAN", "starting_structure": "a calculated one from the Alexandria database"}, "ground_state": {"method": "r²SCAN", "program": "dft", "energy_above_hull_meV_per_atom": 36, "magnetic_order": "none"}, "notes_on_the_results": {"notes": ["At Zr1, Zr2, Si1 and Si2, a coarser mesh of k-points may change the gradient by up to a quarter, or by 0.04 × 10²¹ V/m² where it is small.", "Where the asymmetry is near 1, Vzz's sign and axis say little."]}, "run_times": {"this_property": ["r²SCAN single point with electric field gradients, 2 runs (18 atoms): 14 s (280 k-points) and 17 s (576 k-points) on 16 vCPUs (AMD EPYC)."]}}